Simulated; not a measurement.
{"formula": "Ca3Rh4Al12", "space_group": "P6_3/mmc", "property": "surface energy and work function", "of": {"face": "(1 0 -1 1)", "terminations": ["Al, with 2 Ca at 0.24 Å beneath it as cut", "Al, with 4 Al at 0.45 Å beneath it as cut"]}, "method": {"name": "r²SCAN on a slab", "program": "dft", "known_error": "In our r²SCAN tests, work functions were 0.2 eV too low on average and up to 0.7 (37 faces of 16 crystals), and five elements' mean surface energies within 21% of measurement; compounds' are untested."}, "notes": ["The surface stress is rough: in our test on one face of a metal, it went from 0.8 to 1.9 N/m with the mesh and the thickness.", "The cut breaks 21.4 Ca–Al (2.96 to 3.21 Å), 13.9 Rh–Al (2.38 to 2.69 Å), 10.2 Al–Al (2.72 to 3.24 Å), 5.6 Ca–Rh (3.35 Å) and 1.9 Ca–Ca (3.69 Å) bonds per nm², for the two new faces together.", "The slab's two sides differ, so its energy and stress are their means, and any pair of numbers is in the order of the terminations.", "The slab is bare and stoichiometric. A learned potential (PET-OMat) chose its cut and starting positions, from which r²SCAN relaxed it, with its middle held. A reconstruction may have been missed, and no other thickness was tried."], "values": {"mean_surface_energy_J_per_m2": 1.51, "work_function_eV": [3.24, 3.92], "mean_tensile_surface_stress_averaged_over_directions_N_per_m": 1.6, "outer_atoms_move_out_from_slab_middle_A": [{"Al": -0.07}, {"Al": -0.12}]}, "structure": {"cell": {"a": 8.819, "c": 9.505}, "sites": [["Ca", "6h", 0.1938, 0.3876, 0.25], ["Rh", "2a", 0, 0, 0], ["Rh", "6g", 0.5, 0, 0], ["Al", "2b", 0, 0, 0.25], ["Al", "4f", "1/3", "2/3", -0.0023], ["Al", "6h", 0.5612, 0.1224, 0.25], ["Al", "12k", 0.1619, 0.3238, 0.5793]], "relaxed_in": "r²SCAN", "starting_structure": "a measured one from the Crystallography Open Database", "slab": {"atoms": 76, "thickness_A": 11.9, "surface_cell": {"a": 8.82, "b": 12.97, "gamma": 70.1}}}, "ground_state": {"method": "r²SCAN", "program": "dft", "energy_above_hull_meV_per_atom": 0, "magnetic_order": "none"}, "notes_on_the_results": {"notes": ["Another cut of this face gives 1.49 J/m², as the mean of its two sides."]}, "run_times": {"this_property": ["The learned potential PET-OMat, first guess at the structure, which DFT may not use (38 atoms): 9 s on 4 vCPUs (AMD EPYC).", "The learned potential PET-OMat, screening and relaxations of candidate slabs, 4 runs: from 82 s (at most 112 atoms, 1 face) to 5.1 min (at most 200 atoms, 9 faces) on 16 vCPUs (AMD EPYC), summing to 9.8 min.", "r²SCAN relaxation in a fixed cell, 5 runs (76 atoms, cell with vacuum, 5 steps): from 72 s (20 k-points) to 2.0 min (15 k-points) on 16 vCPUs, summing to 8.5 min.", "r²SCAN single point, 8 runs: from 21 s (38 atoms, 7×7×7 k-mesh) to 2.6 min (76 atoms, 49 k-points, cell with vacuum) on 16 vCPUs (AMD EPYC), summing to 11 min.", "Together these used 7.8 vCPU-hours.", "These runs were for 5 cuts of its faces together."]}}